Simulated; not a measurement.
{"formula": "SiO2", "space_group": "C2/c", "property": "point defect", "of": {"defect": "interstitial Cu"}, "method": {"name": "r²SCAN supercell at one k-point, searched from several starting structures in PBEsol, relaxed in VASP, given its energies by single points in our DFT code, corrected for its size, and set against HSE06's band edges", "program": "VASP 6.6.1 for the supercells' structures, with our DFT code for their energies, our DFT code for the band edges and the permittivity, and pydefect 0.10.1 for the correction", "known_error": "Twenty-nine levels of Ti to Cu, nearly all in tetrahedral semiconductors, were 0.2 eV from measured ones on average, but both in gaps of over 3.5 eV were 0.8 too high; formation energies were 0.5 eV off for Schottky and Frenkel pairs, nearly all in halides, and a like calculation of neutral oxygen vacancies was 0.8 eV off. All those tests but the oxygen vacancies' had VASP's energies for the supercells, and not our DFT code's. The cells weren't relaxed again in our DFT code, which would usually change the energies only slightly. A capture's relaxation and emission peak are more sensitive to that."}, "notes": ["Charges from +3 to −1 were calculated, in a supercell of 96 atoms whose images lie 11.3 Å apart. There, at one mean-value k-point, away from Γ, VASP relaxed 16 defect structures with PBEsol, and then, with r²SCAN, the best at each charge that the defect held. A relaxation stops, often at its first step in the second functional, once it is predicted to gain under 4 meV more in the first or 8 meV in the second, and that gain is counted. One that runs out of steps may have up to 50 meV left. The size correction (after Kumagai and Oba) uses a static permittivity of 5.0 to 5.2 by axis.", "Where Cu has a partly filled d or f shell, its levels are less sure, since r²SCAN misplaces such a shell.", "The remaining notes are on the crystal's structure and ground state.", "The measured crystal that matches it was made under high pressure, and may be only metastable at normal pressure.", "A real form can lie above another if it is made at high pressure or temperature. DFT can also misrank two forms, as r²SCAN puts rutile above anatase, and hcp Co above bcc.", "The gap in r²SCAN is typically 20 to 30% too narrow, by our tests."], "caution": "Some of these results are doubtful; see the notes after them.", "structure": {"cell": {"a": 7.148, "b": 12.396, "c": 7.134, "beta": 119.56}, "sites": [["Si", "8f", 0.1822, 0.1415, 0.0725], ["Si", "8f", 0.216, 0.4081, 0.4588], ["O", "4c", 0.25, 0.25, 0], ["O", "4e", 0, 0.3659, 0.25], ["O", "8f", 0.0759, 0.1261, 0.5606], ["O", "8f", 0.209, 0.4617, 0.977], ["O", "8f", 0.2343, 0.3536, 0.6721]], "relaxed_in": "r²SCAN", "starting_structure": "a measured one from the Crystallography Open Database"}, "values": {"host_band_gap_eV": 7.71, "stable_charges": [2, 1, -1], "further_charges_may_be_stable": true, "transition_levels": [{"charges": "+2/+1", "above_valence_band_eV": 1.49, "below_conduction_band_eV": 6.22}, {"charges": "+1/-1", "above_valence_band_eV": 5.9, "below_conduction_band_eV": 1.81}], "formation_energy_with_fermi_level_at_valence_band_top_eV": {"+3": -1.38, "+2": -2.11, "+1": -0.63, "0": 5.27, "-1": 11.17}, "formation_energy_with_fermi_level_in_mid_gap_eV": 3.23, "growth_for_these_energies": {"favours_the_defect": "most", "chemical_potentials_from_elements_at_0_K_eV": {"Cu": 0.0}, "in_equilibrium_with": ["elemental Cu"]}, "unpaired_electrons": {"+2": 1, "+1": 0, "-1": 0}, "capture_of_a_carrier": {"charge_before": -1, "captures": "hole", "zero_phonon_line_eV": 5.9, "relaxation_energy_eV": null, "mean_phonon_energy_meV": null, "huang_rhys_factor": null, "classical_barrier_to_nonradiative_capture_eV": null, "emission_peak_if_radiative_eV": null, "emission_width_at_300_K_eV": null}}, "ground_state": {"method": "r²SCAN", "program": "our DFT code", "energy_above_hull_meV_per_atom": 14, "magnetic_order": "none"}, "notes_on_the_results": {"notes": ["Aligned by the mean electrostatic potential, HSE06's valence-band top lies 0.88 eV below r²SCAN's, and its conduction-band bottom 0.29 eV above r²SCAN's, whose gap is 6.53 eV with the supercell's settings. Unless it is said below, a deep level stays put while those edges move, so its depth changes by that edge's shift.", "The formation energies and levels are from single points in our DFT code with r²SCAN, at the same k-point, on the structures that VASP relaxed: the perfect cell's and the defect's at charges of +3, +2, +1, 0 and −1. The elements' energies are our DFT code's too, as the chemical potentials are. The structures, the spins, the orbitals that decide which states count and the relaxation that follows a capture are VASP's. So are r²SCAN's own gap and band edges above, and the energy by which the perfect crystal traps a carrier, which therefore compares only roughly with the energies here.", "The level (+1/−1) takes more than one electron at once, but there the charge 0 lies 0.00 eV higher, so near that a negative U isn't shown.", "At a charge of +1, it has 4 O at 2.03 to 2.15 Å. At a charge of +2, with one unpaired electron and 69% of the atoms' spin on one Cu, it has 6 O at 1.88 to 2.28 Å. At a charge of −1, it has 4 O at 2.22 to 2.39 Å and 3 Si at 2.28 to 2.61 Å.", "At a charge of −1 the defect can capture a hole from the valence-band top, which frees 5.90 eV. The energy that the atoms then give to phonons is too sensitive to the small forces that were left on the initial structure, so it isn't given, and nor is what follows from it. Any error in HSE06's gap passes into these energies. This capture is at the level (0/−1), 5.90 eV above the valence-band top and 1.81 eV below the conduction-band bottom. That isn't among the levels above, since the state at a charge of 0 misses being stable by 0.00 eV where it comes nearest. In that state, with one unpaired electron and 40% of the atoms' spin on one Cu, it has 4 O at 2.21 to 2.24 Å and 4 Si at 2.47 to 2.67 Å. Transitions within Cu's own d or f shells weren't calculated. The hole is taken from its band's edge, though by this method it first traps itself in this crystal, by 0.60 eV, which would lower the zero-phonon line by as much.", "With the Fermi level less than 1.06 eV above the valence-band top its energy is below zero, so it would form until it had pushed the Fermi level back.", "The size correction reaches 3.3 eV, so the energy at a charge of +3 and +2 is less sure. Each charge's spin was chosen at a k-point that splits degenerate levels, and in PBEsol unless another came close there, so a higher one may be the true one. Only its likeliest places were calculated, so a lower one may have been missed. Only the nearest neighbours are listed, so longer bonds may be left out. HSE06 often makes so wide a gap too narrow, by a few tenths of an eV or, in the widest, by over 2 eV, so levels may lie further from one edge or both than is given, and one just inside the true gap may be missed. The edges' error also passes into the formation energies of charged states, and of those with a shallow or localised carrier.", "The remaining notes are on the crystal's structure and ground state.", "The crystal lies 14 meV per atom above another structure of this formula, a measured one (COD 9005017) in space group P3_221."]}, "run_times": {"this_property": ["Our DFT code, r²SCAN single point (24 atoms, 40 k-points): 9 s on 4 vCPUs (Intel Xeon Platinum 8488C).", "Our DFT code, HSE06 single point with band energies (24 atoms, 3×3×3 k-mesh, bands at 1 k-point): 50 s on 16 vCPUs (Intel Xeon).", "Our DFT code, r²SCAN single point with band energies (24 atoms, 4×4×4 k-mesh, bands at 4 k-points): 15 s on 4 vCPUs (Intel Xeon 6975P-C).", "Our DFT code, r²SCAN DFPT Γ-point phonons, permittivity and Born charges with their ground state (24 atoms, 40 k-points, further k-points of its own for the field's response): 2.4 min on 4 vCPUs (Intel Xeon 6975P-C).", "pydefect, finite-size charge corrections, 22 runs: 1 to 3 s each on 4 vCPUs, summing to 51 s.", "Our DFT code, r²SCAN single point, 6 runs (1 k-point): from 21 s (96 atoms) to 59 s (97 atoms, charged cell) on 4 vCPUs (Intel Xeon), summing to 4.0 min.", "Its runs, timed or not, include those on the perfect crystal, and any on an element, but not those behind its hull of competing phases."]}}